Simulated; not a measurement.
{"formula": "Ag3Sb", "space_group": "Pmmn", "property": "plasma frequency and Fermi velocity", "method": {"name": "r²SCAN", "program": "The DFT code and BoltzTraP2 26.3.1", "known_error": "In our tests on 28 metals, its plasma frequencies missed the measured ones by 13% in the median and were mostly too high, most of all in the magnets Fe and FeSn, at 1.7 and 2.6 times the measured."}, "notes": ["BoltzTraP2 interpolated the bands from 1520 irreducible k-points. The sums over the Fermi surface are at 300 K, without spin–orbit coupling. The plasma frequency is Drude's, unscreened. All electrons are taken to have one mean free path λ, which isn't calculated. Correlations that make electrons heavier are left out."], "caution": "Some of these results are doubtful; see the notes after them.", "values": {"plasma_frequency_eV": 3.31, "rms_fermi_velocity_1e5_m_per_s": 6.39, "resistivity_times_mean_free_path_1e-16_ohm_m2": 30.2, "lowest_plasma_frequency_eV": 3.02, "highest_plasma_frequency_eV": 3.65, "resistivity_times_mean_free_path_along_best_axis_1e-16_ohm_m2": 24.4, "resistivity_times_mean_free_path_along_worst_axis_1e-16_ohm_m2": 37.2}, "structure": {"origin_choice": 2, "cell": {"a": 4.872, "b": 5.999, "c": 5.327}, "sites": [["Ag", "2a", 0.25, 0.25, 0.1734], ["Ag", "4e", 0.25, 0.0016, 0.6534], ["Sb", "2b", 0.25, 0.75, 0.1711]], "relaxed_in": "r²SCAN", "starting_structure": "a measured one from the Crystallography Open Database"}, "ground_state": {"method": "r²SCAN", "program": "dft", "energy_above_hull_meV_per_atom": 44, "magnetic_order": "none"}, "notes_on_the_results": {"notes": ["The plasma frequency is 3.65 eV along a, 3.24 along b and 3.02 along c, with a root mean square of 3.31.", "The resistivity times λ is 24.4 × 10⁻¹⁶ Ω m² along a, 31.9 along b and 37.2 along c, with a harmonic mean of 30.2.", "A check of the slopes at some points suggests that the interpolation makes the plasma frequency about 3% too low."]}, "run_times": {"this_property": ["r²SCAN single point with band energies (8 atoms, 300 k-points, bands at 96 k-points): 20 s on 4 vCPUs (AMD EPYC).", "r²SCAN single point with band energies, 7 runs (8 atoms, 300 k-points): from 8 s (bands at 320 k-points) to 18 s (bands at 581 k-points) on 16 vCPUs, summing to 95 s.", "BoltzTraP2, band interpolation and Boltzmann transport, 4 runs (8 atoms, 5 bands): from 7 s (581 irreducible k-points) to 13 s (1,520 irreducible k-points) on 4 vCPUs, summing to 41 s.", "Together these used 29 vCPU-minutes."]}}